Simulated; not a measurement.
{"formula": "LaIrC", "space_group": "P4_2/mmc", "property": "orbital make-up of the electronic states", "method": {"name": "r²SCAN, with Löwdin's projections of the states", "program": "our DFT code", "known_error": "In our tests on 61 crystals, our DFT code and VASP agreed within 0.05 eV on a centre and 1 point on a share nine times in ten, but another choice of orbitals often changes a share by 10 to 60% of itself, and typically moves a centre by 0.1 eV, or by 0.3 for an early metal's d and 0.7 for a metal's p."}, "notes": ["Our DFT code projects the states on free atoms' orbitals, made orthogonal by Löwdin's method, and our own script averages over energy, so counts and shares are approximate.", "A shell's centre is the mean energy of the middle 80% of its filled states, over all its element's atoms, and its marks are the means around their 10% and 90% points. Its count includes its share of the bonds, so a formally empty shell has one too.", "Energies are from the Fermi level, and states are counted down to −12 eV, or −17 for La 5d and C 2p. A shell may have gaps between its marks, so its centre is a mean and needn't be a level. Weight in a distant band can pull a mark far out, and the centre too.", "Densities of states are of both spins, and are converged to about 5%, except beside narrow peaks and in dips. Those at the Fermi level are averaged over about 0.1 eV, so beside a steep edge they take in its tail.", "The rest of the states lies in shells that aren't named, such as most elements' outer s, or in no orbital, as between the atoms. Most metals' empty p shells aren't projected on, so their neighbours' counts and shares take in part of that weight.", "The d shell of La is wide enough to take in part of the neighbours' states, so its weight in the filled states and at the Fermi level can be too high.", "The f shell of La is empty in the free atom, so its count is mixed in from other states, and its weight in the filled states and at the Fermi level depends much on the projection.", "These states are calculated without spin–orbit coupling, which would split Ir 5d."], "values": {"filled_shells": {"La 5d": {"electrons_per_atom": 1.9, "centre_eV": -2.99, "lower_mark_eV": null, "upper_mark_eV": -0.8}, "La 4f": {"electrons_per_atom": 0.2, "centre_eV": -1.99, "lower_mark_eV": -5.3, "upper_mark_eV": -0.5}, "Ir 5d": {"electrons_per_atom": 7.7, "centre_eV": -2.66, "lower_mark_eV": -5.2, "upper_mark_eV": -1.0}, "C 2p": {"electrons_per_atom": 3.3, "centre_eV": -3.54, "lower_mark_eV": -6.5, "upper_mark_eV": -1.0}}, "states_at_the_fermi_level_per_eV_per_atom": 0.35, "mean_states_per_eV_per_atom_in_ranges_from_the_fermi_level": {"−1.5 to 0 eV": 0.59, "−0.3 to 0 eV": 0.37, "0 to 0.3 eV": 0.39, "0 to 1.5 eV": 0.35}, "shares_at_the_fermi_level_percent": {"Ir 5d": 40, "La 5d": 28, "C 2p": 19, "La 4f": 4, "the rest": 9}, "states_at_the_fermi_level_per_eV_per_atom_of_its_element": {"La 5d": 0.3, "La 4f": 0.043, "Ir 5d": 0.42, "C 2p": 0.2}}, "structure": {"cell": {"a": 3.855, "c": 7.719}, "sites": [["La", "2e", 0, 0, 0.25], ["Ir", "2b", 0.5, 0.5, 0], ["C", "2c", 0, 0.5, 0]], "relaxed_in": "r²SCAN", "starting_structure": "a calculated one, made by putting other elements into a structure from the Materials Project or the Crystallography Open Database and relaxing it with the learned potential PET-OMat"}, "ground_state": {"method": "r²SCAN", "program": "our DFT code", "energy_above_hull_meV_per_atom": 0, "magnetic_order": "none"}, "notes_on_the_results": {"notes": ["Part of La 5d lies far down, among the s bands, which pull its lower mark down to −8.5 eV, so that isn't given as a value.", "Within 1.5 eV of the Fermi level the density of states, per eV and atom and averaged over about 0.1 eV, is highest (0.85) at −1.30 eV. Within 1.5 eV of the Fermi level it is lowest (0.24) at +0.60 eV."]}, "run_times": {"this_property": ["Our DFT code, r²SCAN single point with density of states (6 atoms, 405 k-points, 2,601-point k-mesh for the density of states): 23 s on 4 vCPUs (AMD EPYC)."]}}